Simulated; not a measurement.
{"formula": "KPt2Te3", "space_group": "R-3m", "property": "refractive index and optical absorption", "method": {"name": "r²SCAN+rVV10 by independent particles, moved to HSE06's gap, without excitons, local fields, phonons or spin–orbit coupling", "program": "dft", "known_error": "In our tests on 54 crystals with direct gaps over 1.2 eV, it missed the refractive index measured below the gap by 3% on average, while Abbe numbers were about a quarter too high, and absorption near the edge was often only half the measured."}, "notes": ["If p, d or f levels of Pt and Te form a band edge, spin–orbit coupling mixes them, which can brighten a weak or forbidden transition, though not one that parity forbids.", "The onsets share the error of HSE06's gap. In our tests on nine compounds of Pd, Pt or Ir without moments, none an oxide, fluoride or chloride, HSE06 missed the measured gap by 0.3 eV on average, either way.", "Coordinates of k are in the reciprocal axes of the conventional cell.", "The remaining notes are on the crystal's structure and ground state.", "Without spin–orbit coupling, a narrow gap in r²SCAN+rVV10 of a compound of Sb, Te, Hg or Tl can be too wide as well as too narrow.", "With spin–orbit coupling a gap in r²SCAN+rVV10 is usually too narrow, so it needn't be nearer the real one than the gap without."], "caution": "Some of these results are doubtful; see the notes after them.", "values": {"refractive_index_at_long_wavelengths": 3.5, "electronic_permittivity": 12.3, "refractive_index_at_589_nm": 4.25, "refractive_index_at_589_nm_by_polarisation": {"across c": 4.75, "along c": 3.09}, "birefringence_at_long_wavelengths": 0.82, "birefringence_at_589_nm": 1.659, "abbe_number": null, "onset_of_direct_absorption_at_1_per_μm_eV": 0.88, "onset_above_band_gap_eV": 0.03, "onset_of_direct_absorption_at_10_per_μm_eV": 1.62, "direct_absorption_at_589_nm_per_μm": 33, "efficiency_of_an_ideal_solar_cell_0.5_μm_thick_by_direct_absorption_percent": 26.3}, "structure": {"cell": {"a": 7.935, "c": 19.353}, "sites": [["K", "6c", 0, 0, 0.2104], ["Pt", "3a", 0, 0, 0], ["Pt", "9e", 0.5, 0, 0], ["Te", "18h", 0.1624, 0.8376, 0.5984]], "relaxed_in": "r²SCAN+rVV10", "starting_structure": "a calculated one, made by putting other elements into a structure from the Materials Project or the Crystallography Open Database and relaxing it with the learned potential PET-OMat"}, "ground_state": {"method": "r²SCAN+rVV10", "program": "dft", "energy_above_hull_meV_per_atom": 0, "magnetic_order": "none"}, "notes_on_the_results": {"notes": ["Every transition is moved up by 0.32 eV, which makes the least direct gap 0.86 eV, as in HSE06. That is also its band gap.", "The transition across r²SCAN+rVV10's least direct gap, at the zone-boundary point k = (0, 0.5, 1), is weak: its Kane energy 2|p|²/m is 0.61 eV, as a mean over polarisations (0.42 across c and 0.98 along c). The first transition at that point whose mean Kane energy is 1 eV or more lies 0.87 eV higher.", "The polarisations' onsets lie close together: their spread, from where one reaches 1 per μm to where all do, is 0.05 eV.", "Up to 8 eV, the mean ε₂, smoothed by 0.1 eV, has peaks of 13 at 2.2 eV and 8.9 at 5.7 eV.", "Light of 589 nm lies above the direct gap, so the index there is the real part of a complex one, which we haven't tested and which can change fast with the wavelength. The mean index doesn't rise from 656 nm to 486, where it is 4.21 and 3.27, so it has no Abbe number.", "Sunlight (AM1.5G) offers 52.2 mA/cm² above the band gap of 0.86 eV, of which a film 500 nm thick on a mirror, with no reflection at its front, absorbs 50.2. With only the radiative loss of a perfect absorber with that gap, a film's efficiency would be 26.3%.", "Spin–orbit coupling, which is left out, narrows the least direct gap by 0.17 eV, and may move the onsets by as much."]}, "run_times": {"this_property": ["HSE06 single point with band energies (12 atoms, 50 k-points, bands at 2 k-points): 2.1 min on 16 vCPUs (Intel Xeon).", "HSE06 single point (12 atoms, 50 k-points): 85 s on 16 vCPUs (AMD EPYC).", "r²SCAN+rVV10 single point with independent-particle optics (12 atoms, 98 k-points, 176 bands, k·p interpolation between the k-points): 2.3 min on 4 vCPUs (Intel Xeon).", "r²SCAN+rVV10 single point with independent-particle optics (12 atoms, 98 k-points, 1 k-point for the optics, 40 empty bands): 54 s on 4 vCPUs (Intel Xeon).", "Together these used 69 vCPU-minutes."]}}